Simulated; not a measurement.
{"formula": "V6PtAs", "space_group": "Pm-3", "property": "electric field gradients and quadrupole couplings", "method": {"name": "r²SCAN", "program": "dft", "known_error": "In our tests on 74 crystals, none a known magnet or with a U, 83 quadrupole couplings lay typically 10% from the measured ones, but small ones can be far off, and in four salts with nearly degenerate d orbitals Fe's Mössbauer splittings were mostly 1.6 to 3 times too large."}, "notes": ["The gradients are for atoms at rest. Vzz is the tensor's principal value of largest size. A coupling is the size of eQVzz/h, for the isotope's tabulated quadrupole moment Q (Stone, IAEA, INDC(NDS)-0833, 2021).", "Spin–orbit coupling is left out, which can move the gradients at and beside Pt. In our tests it moved some heavy elements' by next to nothing, and Bi's in Bi₂Se₃ by over half.", "The remaining notes are on the crystal's structure and ground state.", "r²SCAN can give a metal moments that are too large, or that the real one lacks, and can choose the wrong order."], "caution": "Some of these results are doubtful; see the notes after them.", "values": {"sites": {"V": {"Vzz_1e21_V_per_m2": 3.85, "asymmetry": 0.23, "Vzz_axis": "along ⟨100⟩", "isotope": "51V", "quadrupole_coupling_size_MHz": 4.84, "highest_NQR_line_MHz": 1.03}, "Pt": {"Vzz_1e21_V_per_m2": null}, "As": {"Vzz_1e21_V_per_m2": 0.5, "asymmetry": 0.48, "isotope": "75As", "quadrupole_coupling_size_MHz": 3.74, "highest_NQR_line_MHz": 1.94}}}, "structure": {"cell": {"a": 4.764}, "sites": [["V", "6f", 0.2517, 0, 0.5], ["Pt", "1a", 0, 0, 0], ["As", "1b", 0.5, 0.5, 0.5]], "relaxed_in": "r²SCAN", "starting_structure": "a calculated one from the Open Quantum Materials Database"}, "ground_state": {"method": "r²SCAN", "program": "dft", "energy_above_hull_meV_per_atom": 46, "magnetic_order": "antiferromagnetic", "kind_of_order_is_decided_in_this_method": false}, "notes_on_the_results": {"notes": ["In 10²¹ V/m², Vzz comes out as −3.4 (asymmetry 0.03) at Pt. That isn't given as a value, since it's what is left of large parts that cancel, on which our codes have disagreed.", "By Löwdin's projections, V's d orbitals hold 4.03 electrons, and dxy + dx²−y² − (dxz + dyz)/2 − dz² is +0.14, with z along the axis of Vzz. These counts move charge from anions to cations, so they compare only between sites with like neighbours, and to about 0.03 electron. A positive imbalance makes Vzz more positive, but uneven p orbitals, which aren't counted, often outweigh it.", "At As, a coarser mesh of k-points may change the gradient by up to a quarter, or by 0.04 × 10²¹ V/m² where it is small.", "The gradients are those of the magnetic state, whose order, uneven filling of the orbitals or slight distortion can give a site a gradient or an asymmetry that the structure's symmetry forbids. Where it makes a site's atoms differ, the largest is given. Vzz runs from +2.95 to +3.85 at V. An NQR line leaves out the hyperfine field of that order, which would split it.", "The remaining notes are on the crystal's structure and ground state.", "The magnetic order is undecided, since the lowest states are too close to rank with confidence.", "In its magnetic order, a distortion strains the crystal by up to 0.2%, which is averaged out in the structure that is given."]}, "run_times": {"this_property": ["r²SCAN single point with electric field gradients, 2 runs (16 atoms, spin-polarised): 88 s (448 k-points) and 2.5 min (900 k-points) on 16 vCPUs (AMD EPYC).", "r²SCAN single point (16 atoms, 432 k-points, spin-polarised): 1.9 min on 16 vCPUs (AMD EPYC).", "Together these used 94 vCPU-minutes."]}}